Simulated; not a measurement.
{"formula": "SmPtF7", "space_group": "P2_1/c", "property": "effective masses", "method": {"name": "r²SCAN without spin–orbit coupling or phonons, as the bare bands' conductivity masses, averaged over each edge's carriers at 300 K", "program": "Our DFT code and BoltzTraP2 26.3.1"}, "notes": ["A carrier's mass is the harmonic mean over directions.", "The distance to the next band is the least at one k-point, among the states within 0.1 eV of the edge.", "Spin–orbit coupling on its heavy atoms can change the masses markedly.", "Real 4f levels, which are left out, can lie within the gap, and then take the place of a band edge.", "Coordinates of k are in the reciprocal axes of the conventional cell.", "The remaining notes are on the crystal's structure and ground state.", "Sm is calculated as trivalent, with its 4f electrons held in the core, so their moment and levels are left out. Its PAW file is pslibrary's, regenerated with an added f projector that was set by agreement with VASP.", "Sm's empty 4f level may really lie below the conduction band, and narrow the gap.", "The gap in r²SCAN is usually too narrow, unless a real 4f level lies inside it.", "With spin–orbit coupling a gap in r²SCAN is usually too narrow, so it needn't be nearer the real one than the gap without.", "The ground state's values with spin–orbit coupling are our DFT code's without it, plus the changes that VASP finds in r²SCAN, since our DFT code can't add it with our PAW files that hold 4f electrons in the core."], "caution": "Some of these results are doubtful; see the notes after them.", "structure": {"cell": {"a": 8.976, "b": 5.51, "c": 12.068, "beta": 118.13}, "sites": [["Sm", "4e", 0.1878, 0.2389, 0.2639], ["Pt", "4e", 0.2724, 0.7434, 0.0421], ["F", "4e", 0.0279, 0.744, 0.9502], ["F", "4e", 0.0364, 0.602, 0.7306], ["F", "4e", 0.2582, 0.5586, 0.1734], ["F", "4e", 0.2737, 0.037, 0.1308], ["F", "4e", 0.2782, 0.0565, 0.4597], ["F", "4e", 0.2916, 0.5668, 0.4141], ["F", "4e", 0.4834, 0.2316, 0.362]], "relaxed_in": "r²SCAN", "starting_structure": "a calculated one from the Materials Project"}, "values": {"electron_mass_mₑ": 8.9, "electron_masses_by_direction_mₑ": {"at 12° from c": 4.4, "at 12° from the normal to the bc plane": 15, "along b": 22}, "electron_density_of_states_mass_mₑ": 9.0, "effective_density_of_conduction_states_at_300_K_per_cm3": 6.8e+20, "conduction_bottom_at": "Γ", "distance_to_the_next_conduction_band_eV": 0.0, "hole_mass_mₑ": 8.4, "hole_masses_by_direction_mₑ": {"at 7° from the normal to the bc plane": 5.5, "along b": 10, "at 7° from c": 13}, "hole_density_of_states_mass_mₑ": 15, "effective_density_of_valence_states_at_300_K_per_cm3": 1.4e+21, "valence_top_at": "near k = (0.5, 0.39, 0)", "distance_to_the_next_valence_band_eV": 0.0}, "ground_state": {"method": "r²SCAN", "program": "our DFT code", "energy_above_hull_meV_per_atom": 0, "magnetic_order_without_4f_moments": "none"}, "notes_on_the_results": {"notes": ["The valence band comes within 0.02 eV of its top at Γ too.", "The remaining notes are on the crystal's structure and ground state.", "The ground state's band edges weren't searched for again with spin–orbit coupling, so its gap with that may be too wide."], "on_the_method": {"known_error": "We have no test on bands as narrow as its electrons' and holes', whose masses depend strongly on the functional, and whose real carriers often hop as small polarons."}}, "run_times": {"this_property": ["Our DFT code, r²SCAN single point with band energies, 5 runs (36 atoms, 24 k-points): from 16 s (bands at 33 k-points) to 65 s (bands at 320 k-points) on 16 vCPUs (AMD EPYC), summing to 3.9 min.", "Our DFT code, r²SCAN single point with band energies (36 atoms, 24 k-points, bands at 1 k-point): 24 s on 4 vCPUs (AMD EPYC).", "BoltzTraP2, band interpolation and Boltzmann transport (36 atoms, 20 bands, 486 irreducible k-points): 6 s on 4 vCPUs (Intel Xeon).", "Together these used 65 vCPU-minutes."]}}